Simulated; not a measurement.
{"formula": "Eu2Si5N8", "space_group": "Pmn2_1", "property": "spontaneous polarisation and its reversal", "method": {"name": "r²SCAN, by the Berry phase along a path from a relaxed non-polar structure, at 0 K", "program": "The DFT code, with our own scripts for that structure, the path, the branch and the barrier", "known_error": "No measurement tests this route's polarisation, but those of 22 ferroelectric phases were typically 28% from the measured ones in our tests."}, "notes": ["The polarisation by this route is the change from the reference, a non-polar structure halfway to the reversed crystal, on the one branch that the Berry phase follows over 10 points of a path from there to the crystal, which are interpolated and not relaxed. It is the charge that this route carries, and one that moves other atoms, or turns whole molecules, can give another size or the opposite sign.", "The reference was relaxed with its symmetry held, and is given with its own axes, origin and order of sites.", "The shifts of the crystal's sites run from the reference to the crystal, and are measured from the mean of the N atoms.", "The reference is the top of the path. Another route could be easier.", "The ideal field comes from the path's steepest slope of the energy against the polarisation, with the whole crystal turning over at once. Real crystals switch at far lower fields, by moving the walls between domains, if they don't break down first.", "The search went on to far references, which take a large shear, or a shift of over 1.2 Å for some atom or 0.56 Å as a root mean square.", "Of four far references that were found, DFT was given only the two that a learned potential, PET-OMat, chose after relaxing each itself. No value here is the potential's.", "References were sought only in the crystal's primitive cell. An antipolar order that needs a larger cell wasn't tried, and could lie far lower, even below the crystal.", "The remaining notes are on the crystal's structure and ground state.", "r²SCAN can make the volume of a compound of divalent Eu 5% too small.", "r²SCAN puts europium's filled 4f states too high, so the real gap may be much wider than r²SCAN's.", "r²SCAN can choose the wrong magnetic order, or give one to a crystal that really has none."], "caution": "Some of these results are doubtful; see the notes after them.", "values": {"spontaneous_polarisation_μC_per_cm2": null, "switching_barrier_upper_bound_meV_per_atom": 287, "polar_well_depth_upper_bound_meV_per_atom": null, "ideal_switching_field_upper_bound_MV_per_cm": 116, "polarisation_by_this_route_μC_per_cm2": 77.1, "its_components_along_the_axes_μC_per_cm2": {"c": 77.1}, "quanta_between_branches_μC_per_cm2": {"c": 41.3}, "shifts_along_the_polarisation_Å": {"Eu1": 0.25, "Eu2": 0.43, "Si1": 0.71, "Si2": 0.03, "Si3": 0.41, "Si4": 0.36, "N1": -0.48, "N2": -0.47, "N3": 0.42, "N4": 0.34, "N5": 0.47, "N6": -0.37}, "reference_band_gap_eV": 0.33, "reference_energy_above_the_crystal_meV_per_atom": 287, "reference_structure": {"space_group": "Pmmn", "origin_choice": 2, "cell": {"a": 5.755, "b": 9.758, "c": 6.557}, "sites": [["Eu", "4e", 0.25, 0.5784, 0.3614], ["Si", "2a", 0.25, 0.25, 0.524], ["Si", "4e", 0.25, 0.0658, 0.9018], ["Si", "4f", 0.5178, 0.25, 0.1357], ["N", "2a", 0.25, 0.25, 0.0106], ["N", "2b", 0.25, 0.75, 0.0116], ["N", "4c", 0, 0, 0], ["N", "4e", 0.25, 0.0955, 0.6511], ["N", "4f", 0.5027, 0.25, 0.3849]]}}, "structure": {"cell": {"a": 5.696, "b": 6.81, "c": 9.323}, "sites": [["Eu", "2a", 0, 0.1123, 0], ["Eu", "2a", 0, 0.1235, 0.362], ["Si", "2a", 0, 0.5797, 0.905], ["Si", "2a", 0, 0.5978, 0.463], ["Si", "2a", 0, 0.9451, 0.6879], ["Si", "4b", 0.2482, 0.6664, 0.1826], ["N", "2a", 0, 0.4143, 0.5925], ["N", "2a", 0, 0.5749, 0.0938], ["N", "2a", 0, 0.8105, 0.8443], ["N", "2a", 0, 0.8274, 0.5257], ["N", "4b", 0.2486, 0.0867, 0.6943], ["N", "4b", 0.2496, 0.556, 0.3545]], "relaxed_in": "r²SCAN", "starting_structure": "a measured one from the Crystallography Open Database"}, "ground_state": {"method": "r²SCAN", "program": "dft", "energy_above_hull_meV_per_atom": 0, "magnetic_order": "ferromagnetic", "kind_of_order_is_decided_in_this_method": false}, "notes_on_the_results": {"notes": ["The polarisation is given as this route's and not as the crystal's, since the route breaks covalent bonds of N and Si, and so doesn't show that a field could reverse the crystal.", "The path has a gap at every point that was calculated.", "Another reference, in space group P2/c, lies 240 meV per atom above the crystal. It gives no polarisation, since the electrons' state and its Berry phase couldn't be followed smoothly to it.", "The lowest reference did relax, but we give no depth for the polar well where a calculation on its route failed or is in doubt.", "A far one, in space group P-1, lies 311 meV per atom above the crystal. It gives no polarisation, since it came out with no gap, or one under 0.15 eV, which in a magnet may be a failing of the calculation.", "A far one, in space group C222_1, lies 558 meV per atom above the crystal. It gives no polarisation, since it came out with no gap, or one under 0.15 eV, which in a magnet may be a failing of the calculation.", "The remaining notes are on the crystal's structure and ground state.", "The magnetic order is undecided, since the lowest states are too close to rank with confidence."]}, "run_times": {"this_property": ["r²SCAN relaxation, 9 runs (30 atoms, spin-polarised): from 13 s (48 k-points, 2 steps) to 4.5 min (60 k-points, 21 steps) on 16 vCPUs, summing to 15 min.", "r²SCAN single point, 5 runs (30 atoms, spin-polarised): from 32 s (96 k-points) to 4.8 min (224 k-points) on 16 vCPUs (Intel Xeon), summing to 8.3 min.", "r²SCAN single point with band energies, 4 runs (30 atoms, 96 k-points, spin-polarised): from 25 s (bands at 30 k-points) to 4.2 min (bands at 126 k-points) on 16 vCPUs, summing to 6.4 min.", "r²SCAN single point with Berry-phase polarisation, 24 runs (30 atoms, 60 k-points, spin-polarised): 14 to 68 s each on 16 vCPUs, summing to 16 min.", "The learned potential PET-OMat, screening of polarisation-switching paths (30 atoms, 4 paths): 51 s on 4 vCPUs (AMD EPYC).", "Together these used 12 vCPU-hours."]}}